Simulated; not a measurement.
{"material": "Ti2AlC", "structure_type": "211 MAX phase", "space_group": "P6_3/mmc (194)", "method": "Plane-wave PAW DFT, on a perfect, fully ordered crystal. r²SCAN, PBEsol and RPBE each relaxed it at 0 K within its space group, and searched its primitive cell for a lower electronic or magnetic state. Each keeps its own lattice. The main method is r²SCAN, whose lattice and moments any further method takes, with no such search. Spin–orbit coupling is left out unless it's named. The linearised Boltzmann equation was solved with harmonic phonons and their couplings from density-functional perturbation theory. It leaves out thermal expansion, anharmonicity, defects, and scattering by other electrons or by spins. A mean resistivity is that of the mean conductivity. A mean free path is the Fermi surface's ρλ over the resistivity, unless it's weighted by the current.", "lab_check": "This method missed its lab check. At room temperature the main method differed from the measured phonon-limited resistivities of 10 compounds by a factor of 1.6 on average (7 too low). Studies of one compound can differ by 70%. It differed from 16 less certain values, most of which include defects' resistance, by a factor of 1.9 on average (15 too low).", "conventional_cell_by_method": {"r²SCAN": {"a_A": 3.0549, "c_A": 13.7153}, "PBEsol": {"a_A": 3.0374, "c_A": 13.6355}, "RPBE": {"a_A": 3.0856, "c_A": 13.8438}}, "primitive_cell_in_r²SCAN": {"vectors_A": [[3.0549, 0.0, 0.0], [-1.5274, 2.6456, 0.0], [0.0, 0.0, 13.7153]], "fractional_sites": [["Ti", 0.3333, 0.6667, 0.0835], ["Ti", 0.6667, 0.3333, 0.5835], ["Ti", 0.6667, 0.3333, 0.9165], ["Ti", 0.3333, 0.6667, 0.4165], ["Al", 0.3333, 0.6667, 0.75], ["Al", 0.6667, 0.3333, 0.25], ["C", 0.0, 0.0, 0.0], ["C", 0.0, 0.0, 0.5]]}, "by_method": {"r²SCAN": {"resistivity_uohm_cm": {"295 K": {"along a": 8.23, "along c": 32.1, "mean": 10.9}, "373 K": {"along a": 11.3, "along c": 43.8, "mean": 15.1}, "673 K": {"along a": 23.0, "along c": 87.5, "mean": 30.5}}, "at_295_K": {"mean_free_path_nm": {"along a": 15.0, "along c": 16.0}, "current_weighted_mean_free_path_nm": {"along a": 15.7, "along c": 16.5}}, "on_the_0_K_Fermi_surface": {"electron_phonon_coupling": 0.161, "transport_coupling": {"along a": 0.183, "along c": 0.163}, "log_mean_phonon_meV": 35.2, "squared_plasma_energy_eV2": {"along a": 21.2, "along c": 4.72}}}, "PBEsol": {"resistivity_uohm_cm": {"295 K": {"along a": 8.21, "along c": 33.3, "mean": 11.0}, "373 K": {"along a": 11.3, "along c": 45.5, "mean": 15.1}, "673 K": {"along a": 23.0, "along c": 89.0, "mean": 30.6}}, "at_295_K": {"mean_free_path_nm": {"along a": 15.2, "along c": 16.5}, "current_weighted_mean_free_path_nm": {"along a": 15.9, "along c": 17.0}}, "on_the_0_K_Fermi_surface": {"electron_phonon_coupling": 0.151, "transport_coupling": {"along a": 0.17, "along c": 0.156}, "log_mean_phonon_meV": 34.9, "squared_plasma_energy_eV2": {"along a": 19.6, "along c": 4.38}}}, "RPBE": {"resistivity_uohm_cm": {"295 K": {"along a": 9.09, "along c": 37.0, "mean": 12.1}, "373 K": {"along a": 12.5, "along c": 50.0, "mean": 16.6}, "673 K": {"along a": 25.2, "along c": 98.2, "mean": 33.5}}, "at_295_K": {"mean_free_path_nm": {"along a": 14.1, "along c": 15.2}, "current_weighted_mean_free_path_nm": {"along a": 14.7, "along c": 15.6}}, "on_the_0_K_Fermi_surface": {"electron_phonon_coupling": 0.154, "transport_coupling": {"along a": 0.174, "along c": 0.159}, "log_mean_phonon_meV": 33.3, "squared_plasma_energy_eV2": {"along a": 18.6, "along c": 4.07}}}}, "mean_resistivity_at_295_K": {"range_across_methods_as_percent_of_their_mean": 11.0, "over_copper's_in_the_same_functional": {"r²SCAN": 6.6, "PBEsol": 6.76, "RPBE": 6.51}}, "convergence_in_r²SCAN_at_295_K": {"meshes": {"electrons": [20, 20, 4], "phonons": [5, 5, 1], "scattering": [20, 20, 8]}, "compared_with": "only a scattering mesh of half the divisions", "largest_change_of_the_resistivity_along_an_axis_percent": -0.7}, "run_times": ["r²SCAN relaxation of the crystal, with a search for lower electronic states, in the DFT code (8 atoms): 46 s on 32 vCPUs (AMD EPYC).", "PBEsol relaxation of the crystal, with a search for lower electronic states, in the DFT code (8 atoms): 38 s on 32 vCPUs (AMD EPYC).", "RPBE relaxation of the crystal, with a search for lower electronic states, in the DFT code (8 atoms): 54 s on 32 vCPUs (AMD EPYC).", "r²SCAN phonons and phonon-limited resistivity, in the DFT code, 2 runs (8 atoms): 538 to 878 s each on 32 vCPUs (AMD EPYC).", "PBEsol phonons and phonon-limited resistivity, in the DFT code, 2 runs (8 atoms): 401 to 433 s each on 32 vCPUs (AMD EPYC).", "RPBE phonons and phonon-limited resistivity, in the DFT code, 2 runs (8 atoms): 352 to 385 s each on 32 vCPUs (AMD EPYC)."]}